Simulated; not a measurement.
{"material": "I4/m Hf₅Te₄(110) on P6/mmm TiB₂(10-12)", "family": "joints between two conductors", "design": {"substrate": "TiB2", "film": "Hf5Te4", "fit": 1}, "method": "One abrupt interface between two stoichiometric slabs in vacuum, at 0 K, with the film strained to the substrate. Indices are on the axes of each space group's standard setting. Each crystal was relaxed beforehand in r²SCAN+rVV10 in VASP. The learned potential PET-MAD ranked its faces and endings, and with D3 chose the arrangement, and but for magnetic metals and some other magnets set the film's thinning and inner displacements and each slab's far face, which DFT holds as they are. r²SCAN+rVV10 in our DFT code (PAW, 480 eV, dipole correction) relaxed up to 6 Å on each side of the interface, and the same atoms of each slab alone, for up to three pairs of endings. The values are those of the pair with the highest work of separation less the cost of its two cuts, which is the potential's less what the bare slabs gain in DFT.", "check_against_measurements": {"summary": "The works were compared with published values for 30 pairs. The 6 pairs of solid elements, whose values rest on estimated surface energies, were 0.27 J/m² off (root mean square), but the 24 of a metal on a carbide, nitride or boride, mostly measured as liquid drops and then raised by 28% (the median by which the solid metals' calculated surface energies exceed their liquids' measured surface tensions), were 1.3 J/m² too high on average, and their differences hardly beat predicting none (1.15 against 1.26 J/m²). The work functions of 41 faces, nearly all of elements, were 0.31 eV off, and 0.11 eV too low on average. Works between other compounds, and the distance, are unchecked. About a fifth of the library was added after this comparison: most of its magnets, ordered alloys and semimetals, every crystal of over 24 atoms, and those with Pr, Nd or a noble gas.", "properties": {"work of separation": {"bar": "missed, with an error in a change of 1.18 J/m², against a bar of 0.45 and 1.44 for predicting no change", "least_change_taken_as_resolved": "1.45 J/m²"}, "contact potential": {"bar": "missed, with an error in a change of 0.41 eV, against a bar of 0.30 and 0.82 for predicting no change", "least_change_taken_as_resolved": "0.45 eV"}}}, "warnings": ["Nothing tests how far the two crystals would react in time, or whether this interface could be grown. Other faces, endings or oxygen contents can give very different values."], "substrate": {"formula": "TiB2", "space_group": "P6/mmm", "lattice_lengths_A": [3.026, 3.026, 3.219], "face": "(10-12)", "cells_in_the_ending": 1, "outer_planes_before_relaxing": "Ti, B at 0.5 Å, B at 0.9 Å, Ti at 1.4 Å", "on_the_relaxed_bare_face": "each element's outermost atom lies at a depth of 0.0 Å for Ti and 0.4 Å for B", "bare_work_function_eV": 3.45}, "film": {"formula": "Hf5Te4", "space_group": "I4/m", "lattice_lengths_A": [10.664, 10.664, 3.773], "face": "(110)", "cells_in_the_ending": 1, "outer_planes_before_relaxing": "HfTe, Te at 0.8 Å, Hf at 2.1 Å, Hf at 2.5 Å", "on_the_relaxed_bare_face": "each element's outermost atom lies at a depth of 0.0 Å for Te and 0.4 Å for Hf", "note": "The lattice lengths are the unstrained crystal's, and the bare levels the strained film's.", "bare_work_function_eV": 3.48}, "fit": "4 cells of Hf₅Te₄(110) on 6 of TiB₂(10-12), with [1-13] along [1-210], in 111.7 Å² and 216 atoms; the film is strained by +2.3% and −4.0% in the plane and +0.8% along its normal", "values": {"work_of_separation_J_per_m2": 2.19, "shortest_distance_across_A": 2.5, "contact_potential_eV": 0.04}, "standard_errors": {}, "definitions": {"work_of_separation_J_per_m2": "The energy to part the interface into two relaxed slabs, with the film still strained.", "shortest_distance_across_A": "The shortest distance between an atom of the substrate and one of the film.", "contact_potential_eV": "The film's work function less the substrate's, on the bare faces that join."}, "search": ["the learned potential PET-MAD, with D3's dispersion, relaxed 32 placings of 2 pairs of endings, and has a work of separation of 2.47 J/m² for this one", "TiB₂ ends, before relaxing and in one cell of its face, in Ti, B at 0.5 Å, B at 0.9 Å, Ti at 1.4 Å", "Hf₅Te₄ ends, before relaxing and in one cell of its face, in HfTe, Te at 0.8 Å, Hf at 2.1 Å, Hf at 2.5 Å"], "other_endings": ["in the same DFT with TiB₂ ending in B, B at 0.5 Å, Ti at 0.9 Å, B at 1.4 Å, which ranks 0.32 J/m² behind: contact potential −1.66 eV and work of separation 1.87 J/m², with a bare work function of 5.14 eV for TiB₂ and Hf–B nearest across (its joined cell's furthest atom, of Hf, moved 1.82 Å; less sure, for a rearranged joined cell and the start of a reaction or of mixing)"], "bonding": "shortest distance across 2.50 Å (Hf–B, the film's atom first); contacts within 1.17 times their covalent radii and 0.7 Å of both atoms' shortest: Hf–B 7.2 per nm² at 2.50–2.98 Å, Te–Ti 11.6 per nm² at 2.67–3.27 Å, Hf–Ti 8.1 per nm² at 2.74–3.43 Å", "structure": {"cell_A": [[9.079, 0.0, 0.0], [0.0, 12.303, 0.0], [0.0, 0.0, 38.4]], "symbols": "B B Ti B B Ti B B Ti B B Ti B B Ti B B Ti B B Ti B B Ti B B Ti B B Ti B B Ti B B Ti B B Ti B B Ti B B Ti B B Ti B B Ti B B Ti B B Ti B B Ti B B Ti B B Ti B B Ti B B Ti B B Ti B B Ti B B Ti B B Ti B B Ti B B Ti B B Ti B B Ti B B Ti B B Ti B B Ti B B Ti B B Ti B B Ti B B Ti B B Ti B B Ti B B Ti B B Ti B B Ti B B Ti B B Ti B B Ti B B Ti Te Hf Te Hf Hf Hf Te Hf Te Te Hf Te Hf Hf Hf Te Hf Te Te Hf Te Hf Hf Hf Te Hf Te Te Hf Te Hf Hf Hf Te Hf Te Te Hf Te Hf Hf Hf Te Hf Te Te Hf Te Hf Hf Hf Te Hf Te Te Hf Te Hf Hf Hf Te Hf Te Te Hf Te Hf Hf Hf Te Hf Te", "substrate_atoms": 144, "positions_from_the_learned_potential_A": [[3.03, 4.3, 6.82], [1.51, 5.07, 7.1], [1.51, 2.87, 7.52], [1.51, 0.48, 7.93], [9.08, 1.22, 8.36], [9.08, 5.09, 8.91], [3.03, 2.71, 9.35], [1.51, 3.47, 9.8], [1.51, 1.14, 10.25], [1.51, 4.96, 10.72], [9.08, 5.71, 11.17], [-0.0, 3.37, 11.62], [3.02, 1.04, 12.08], [1.51, 1.78, 12.53], [1.52, 5.6, 12.97], [1.51, 3.27, 13.44], [9.07, 4.02, 13.87], [9.07, 1.69, 14.34], [3.05, 5.5, 14.81], [1.47, 0.09, 15.29], [1.5, 3.91, 15.66], [1.47, 1.61, 16.21], [9.08, 2.4, 16.58], [8.97, 0.17, 17.12], [3.03, 10.46, 6.82], [1.51, 11.23, 7.1], [1.51, 9.02, 7.52], [1.51, 6.63, 7.93], [9.08, 7.37, 8.36], [9.08, 11.24, 8.91], [3.03, 8.86, 9.35], [1.51, 9.62, 9.8], [1.51, 7.29, 10.25], [1.51, 11.11, 10.72], [9.08, 11.86, 11.17], [-0.0, 9.52, 11.62], [3.03, 7.19, 12.07], [1.52, 7.93, 12.52], [1.5, 11.75, 13.0], [1.51, 9.42, 13.45], [9.08, 10.17, 13.91], [0.01, 7.82, 14.34], [3.0, 11.64, 14.81], [1.55, 6.26, 15.21], [1.52, 10.03, 15.7], [1.56, 7.78, 16.14], [0.05, 8.43, 16.55], [0.11, 6.14, 16.97], [6.05, 4.3, 6.82], [4.54, 5.07, 7.1], [4.54, 2.87, 7.52], [4.54, 0.48, 7.93], [3.03, 1.22, 8.36], [3.03, 5.09, 8.91], [6.05, 2.71, 9.35], [4.54, 3.47, 9.8], [4.54, 1.14, 10.25], [4.54, 4.96, 10.72], [3.03, 5.71, 11.17], [3.03, 3.37, 11.62], [6.05, 1.04, 12.08], [4.53, 1.78, 12.53], [4.55, 5.61, 12.99], [4.53, 3.27, 13.45], [3.04, 4.01, 13.89], [3.0, 1.69, 14.39], [6.06, 5.5, 14.83], [4.49, 0.1, 15.24], [4.53, 3.9, 15.76], [4.47, 1.64, 16.27], [2.94, 2.32, 16.73], [3.0, 12.24, 16.99], [6.05, 10.46, 6.82], [4.54, 11.23, 7.1], [4.54, 9.02, 7.52], [4.54, 6.63, 7.93], [3.03, 7.37, 8.36], [3.03, 11.24, 8.91], [6.05, 8.86, 9.35], [4.54, 9.62, 9.8], [4.54, 7.29, 10.25], [4.54, 11.11, 10.72], [3.03, 11.86, 11.17], [3.03, 9.52, 11.62], [6.06, 7.19, 12.08], [4.55, 7.94, 12.53], [4.53, 11.75, 12.99], [4.55, 9.42, 13.46], [3.03, 10.16, 13.88], [3.06, 7.83, 14.32], [6.05, 11.66, 14.79], [4.57, 6.27, 15.28], [4.56, 10.06, 15.74], [4.58, 7.8, 16.3], [3.05, 8.52, 16.52], [3.06, 6.23, 16.98], [0.0, 4.3, 6.82], [7.57, 5.07, 7.1], [7.57, 2.87, 7.52], [7.57, 0.48, 7.93], [6.05, 1.22, 8.36], [6.05, 5.09, 8.91], [9.08, 2.71, 9.35], [7.57, 3.47, 9.8], [7.57, 1.14, 10.25], [7.57, 4.96, 10.72], [6.05, 5.71, 11.17], [6.05, 3.37, 11.62], [9.08, 1.04, 12.08], [7.56, 1.78, 12.52], [7.56, 5.61, 12.99], [7.56, 3.27, 13.44], [6.05, 4.02, 13.89], [6.02, 1.68, 14.34], [0.01, 5.5, 14.79], [7.57, 0.13, 15.25], [7.56, 3.91, 15.67], [7.55, 1.7, 16.2], [6.01, 2.38, 16.5], [6.02, 0.15, 16.85], [0.0, 10.46, 6.82], [7.57, 11.23, 7.1], [7.57, 9.02, 7.52], [7.57, 6.63, 7.93], [6.05, 7.37, 8.36], [6.05, 11.24, 8.91], [9.08, 8.86, 9.35], [7.57, 9.62, 9.8], [7.57, 7.29, 10.25], [7.57, 11.11, 10.72], [6.05, 11.86, 11.17], [6.05, 9.52, 11.62], [0.0, 7.19, 12.07], [7.57, 7.94, 12.54], [7.56, 11.75, 12.99], [7.57, 9.42, 13.46], [6.06, 10.17, 13.9], [6.08, 7.85, 14.4], [9.06, 11.65, 14.86], [7.58, 6.23, 15.28], [7.58, 10.05, 15.79], [7.61, 7.73, 16.24], [6.13, 8.51, 16.73], [6.08, 6.2, 17.05], [7.31, 6.72, 31.58], [3.29, 3.37, 31.18], [6.09, 3.1, 30.85], [7.93, 4.79, 29.44], [1.84, 4.67, 28.96], [4.82, 4.55, 28.61], [6.7, 6.25, 27.24], [0.37, 5.95, 26.55], [5.48, 2.66, 26.45], [8.41, 5.14, 23.97], [4.45, 1.84, 23.87], [4.93, 4.64, 23.23], [6.83, 6.3, 21.79], [3.02, 3.14, 21.36], [6.01, 3.18, 20.98], [7.97, 4.84, 19.36], [8.01, 7.87, 18.71], [4.5, 4.46, 18.76], [0.5, 3.65, 31.58], [5.56, 0.3, 31.18], [8.36, 0.03, 30.85], [1.12, 1.71, 29.44], [4.11, 1.6, 28.96], [7.09, 1.47, 28.61], [8.97, 3.18, 27.24], [2.64, 2.88, 26.55], [7.75, 11.89, 26.45], [1.6, 2.06, 23.97], [6.72, 11.07, 23.87], [7.21, 1.62, 23.21], [0.03, 3.26, 21.72], [5.31, 0.07, 21.47], [8.39, 12.21, 21.19], [1.21, 1.44, 19.61], [1.67, 3.98, 18.52], [6.88, 1.12, 19.18], [2.77, 0.57, 31.58], [7.83, 9.52, 31.18], [1.55, 9.25, 30.85], [3.39, 10.94, 29.44], [6.38, 10.82, 28.96], [0.28, 10.7, 28.61], [2.16, 0.1, 27.24], [4.91, 12.11, 26.55], [0.94, 8.81, 26.45], [3.87, 11.29, 23.97], [8.99, 7.99, 23.87], [0.43, 10.76, 23.36], [2.35, 0.14, 21.88], [7.5, 9.34, 21.41], [1.42, 9.27, 21.09], [3.39, 10.95, 19.57], [4.11, 1.6, 18.85], [9.07, 10.45, 18.94], [5.04, 9.8, 31.58], [1.02, 6.45, 31.18], [3.82, 6.18, 30.85], [5.66, 7.86, 29.44], [8.65, 7.75, 28.96], [2.55, 7.63, 28.61], [4.43, 9.33, 27.24], [7.18, 9.03, 26.55], [3.21, 5.74, 26.45], [6.14, 8.21, 23.97], [2.18, 4.92, 23.87], [2.66, 7.71, 23.23], [4.48, 9.46, 21.85], [0.65, 6.19, 21.48], [3.61, 6.06, 21.05], [5.4, 7.78, 19.71], [6.16, 10.48, 18.81], [1.79, 7.26, 19.09]], "relaxed_positions_A": [[3.03, 4.3, 6.82], [1.51, 5.07, 7.1], [1.51, 2.87, 7.52], [1.51, 0.48, 7.93], [9.08, 1.22, 8.36], [9.08, 5.09, 8.91], [3.03, 2.71, 9.35], [1.51, 3.47, 9.8], [1.51, 1.14, 10.25], [1.51, 4.96, 10.72], [9.08, 5.71, 11.17], [0.0, 3.37, 11.62], [3.02, 1.04, 12.09], [1.51, 1.78, 12.54], [1.52, 5.61, 12.99], [1.51, 3.28, 13.44], [9.08, 4.02, 13.89], [9.08, 1.69, 14.36], [3.05, 5.51, 14.84], [1.48, 0.09, 15.31], [1.51, 3.92, 15.67], [1.48, 1.61, 16.21], [9.08, 2.4, 16.59], [8.99, 0.17, 17.1], [3.03, 10.46, 6.82], [1.51, 11.23, 7.1], [1.51, 9.02, 7.52], [1.51, 6.63, 7.93], [9.08, 7.37, 8.36], [9.08, 11.24, 8.91], [3.03, 8.86, 9.35], [1.51, 9.62, 9.8], [1.51, 7.29, 10.25], [1.51, 11.11, 10.72], [9.08, 11.86, 11.17], [0.0, 9.52, 11.62], [3.03, 7.2, 12.09], [1.52, 7.94, 12.53], [1.5, 11.76, 13.0], [1.51, 9.42, 13.45], [9.07, 10.17, 13.92], [0.01, 7.83, 14.36], [3.0, 11.65, 14.83], [1.55, 6.26, 15.25], [1.51, 10.05, 15.7], [1.56, 7.79, 16.16], [0.05, 8.45, 16.59], [0.1, 6.16, 17.01], [6.05, 4.3, 6.82], [4.54, 5.07, 7.1], [4.54, 2.87, 7.52], [4.54, 0.48, 7.93], [3.03, 1.22, 8.36], [3.03, 5.09, 8.91], [6.05, 2.71, 9.35], [4.54, 3.47, 9.8], [4.54, 1.14, 10.25], [4.54, 4.96, 10.72], [3.03, 5.71, 11.17], [3.03, 3.37, 11.62], [6.05, 1.04, 12.08], [4.53, 1.79, 12.53], [4.55, 5.61, 13.01], [4.54, 3.27, 13.46], [3.03, 4.02, 13.91], [3.0, 1.7, 14.4], [6.06, 5.5, 14.87], [4.5, 0.11, 15.27], [4.52, 3.91, 15.77], [4.48, 1.64, 16.3], [2.94, 2.31, 16.76], [3.01, 12.25, 17.01], [6.05, 10.46, 6.82], [4.54, 11.23, 7.1], [4.54, 9.02, 7.52], [4.54, 6.63, 7.93], [3.03, 7.37, 8.36], [3.03, 11.24, 8.91], [6.05, 8.86, 9.35], [4.54, 9.62, 9.8], [4.54, 7.29, 10.25], [4.54, 11.11, 10.72], [3.03, 11.86, 11.17], [3.03, 9.52, 11.62], [6.06, 7.2, 12.09], [4.55, 7.94, 12.54], [4.53, 11.76, 13.0], [4.55, 9.43, 13.46], [3.03, 10.17, 13.91], [3.05, 7.84, 14.34], [6.05, 11.67, 14.82], [4.57, 6.27, 15.31], [4.56, 10.07, 15.74], [4.58, 7.81, 16.32], [3.05, 8.53, 16.54], [3.05, 6.24, 17.01], [0.0, 4.3, 6.82], [7.57, 5.07, 7.1], [7.57, 2.87, 7.52], [7.57, 0.48, 7.93], [6.05, 1.22, 8.36], [6.05, 5.09, 8.91], [9.08, 2.71, 9.35], [7.57, 3.47, 9.8], [7.57, 1.14, 10.25], [7.57, 4.96, 10.72], [6.05, 5.71, 11.17], [6.05, 3.37, 11.62], [9.08, 1.04, 12.09], [7.56, 1.79, 12.53], [7.56, 5.62, 13.01], [7.56, 3.28, 13.45], [6.05, 4.02, 13.92], [6.03, 1.7, 14.33], [0.02, 5.5, 14.82], [7.56, 0.13, 15.29], [7.57, 3.91, 15.69], [7.55, 1.7, 16.22], [6.02, 2.39, 16.53], [6.01, 0.14, 16.9], [0.0, 10.46, 6.82], [7.57, 11.23, 7.1], [7.57, 9.02, 7.52], [7.57, 6.63, 7.93], [6.05, 7.37, 8.36], [6.05, 11.24, 8.91], [9.08, 8.86, 9.35], [7.57, 9.62, 9.8], [7.57, 7.29, 10.25], [7.57, 11.11, 10.72], [6.05, 11.86, 11.17], [6.05, 9.52, 11.62], [0.0, 7.19, 12.09], [7.57, 7.94, 12.55], [7.56, 11.76, 13.0], [7.57, 9.42, 13.47], [6.06, 10.17, 13.93], [6.08, 7.85, 14.42], [9.06, 11.65, 14.88], [7.58, 6.23, 15.32], [7.58, 10.06, 15.8], [7.6, 7.74, 16.28], [6.13, 8.52, 16.77], [6.09, 6.21, 17.09], [7.3, 6.73, 31.69], [3.29, 3.38, 31.28], [6.08, 3.12, 30.96], [7.93, 4.8, 29.55], [1.83, 4.68, 29.07], [4.81, 4.56, 28.71], [6.69, 6.27, 27.35], [0.36, 5.97, 26.65], [5.48, 2.67, 26.55], [8.4, 5.15, 24.07], [4.44, 1.85, 23.98], [4.93, 4.65, 23.3], [6.86, 6.28, 21.87], [3.02, 3.13, 21.47], [5.99, 3.2, 21.05], [7.96, 4.88, 19.42], [7.97, 7.9, 18.75], [4.46, 4.47, 18.79], [0.49, 3.66, 31.69], [5.56, 0.31, 31.28], [8.35, 0.04, 30.96], [1.12, 1.72, 29.55], [4.1, 1.61, 29.07], [7.08, 1.49, 28.71], [8.96, 3.19, 27.35], [2.63, 2.89, 26.65], [7.75, 11.9, 26.55], [1.59, 2.07, 24.07], [6.71, 11.08, 23.98], [7.2, 1.62, 23.28], [0.01, 3.28, 21.82], [5.29, 0.06, 21.54], [8.38, 12.22, 21.26], [1.18, 1.49, 19.76], [1.66, 3.95, 18.52], [6.81, 1.09, 19.26], [2.76, 0.58, 31.69], [7.83, 9.54, 31.28], [1.54, 9.27, 30.96], [3.39, 10.95, 29.55], [6.37, 10.84, 29.07], [0.27, 10.71, 28.71], [2.15, 0.11, 27.35], [4.9, 12.12, 26.65], [0.94, 8.82, 26.55], [3.86, 11.3, 24.07], [8.98, 8.0, 23.98], [0.43, 10.77, 23.42], [2.35, 0.12, 21.95], [7.48, 9.34, 21.54], [1.4, 9.29, 21.14], [3.39, 10.99, 19.64], [4.04, 1.63, 18.92], [9.05, 10.47, 18.97], [5.03, 9.81, 31.69], [1.02, 6.46, 31.28], [3.81, 6.19, 30.96], [5.66, 7.87, 29.55], [8.64, 7.76, 29.07], [2.54, 7.64, 28.71], [4.42, 9.34, 27.35], [7.17, 9.04, 26.65], [3.21, 5.75, 26.55], [6.13, 8.22, 24.07], [2.17, 4.93, 23.98], [2.65, 7.72, 23.31], [4.46, 9.46, 21.92], [0.66, 6.19, 21.54], [3.61, 6.05, 21.13], [5.44, 7.76, 19.86], [6.14, 10.43, 18.89], [1.76, 7.2, 19.15]], "largest_force_eV_per_A": 0.029}, "run_times": ["structure search with the learned potential PET-MAD and D3 (216 atoms): 279 s on 16 vCPUs (Intel Xeon).", "r²SCAN+rVV10 relaxation of a slab in our DFT code, 5 runs (72 to 216 atoms): 112 to 1,254 s each on 16 vCPUs (AMD EPYC, Intel Xeon).", "r²SCAN+rVV10 single point of a slab in our DFT code, 2 runs (216 atoms): 489 to 1,543 s each on 60 vCPUs (Intel Xeon).", "r²SCAN+rVV10 single point of a slab in our DFT code, 3 runs (72 to 144 atoms): 117 to 156 s each on 16 vCPUs (AMD EPYC)."]}